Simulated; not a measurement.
{"formula": "ZnCoF4", "space_group": "P2_1/c", "property": "a calculation that gave no result", "of": {"calculation": "magnetocrystalline anisotropy", "settings": {"functional": "r2SCAN", "self-consistent": false}}, "method": {"name": "magnetocrystalline anisotropy, for the crystal as relaxed in r²SCAN+U (U = 2.3 eV on Co)", "program": "dft"}, "notes": ["The remaining notes are on the crystal's structure and ground state.", "In our tests on five chlorides and bromides, the gap in r²SCAN with a U was up to 1.5 eV too narrow. We have tested no fluoride, whose gap may be several eV too narrow.", "r²SCAN+U can choose the wrong magnetic order, or give one to a crystal that really has none."], "structure": {"cell": {"a": 5.661, "b": 4.698, "c": 5.655, "beta": 112.05}, "sites": [["Zn", "2a", 0, 0, 0], ["Co", "2d", 0.5, 0, 0.5], ["F", "4e", 0.1506, 0.197, 0.345], ["F", "4e", 0.3464, 0.6944, 0.6485]], "relaxed_in": "r²SCAN+U (U = 2.3 eV on Co)", "starting_structure": "a calculated one from the Alexandria database"}, "ground_state": {"method": "r²SCAN+U", "program": "dft", "energy_above_hull_meV_per_atom": 0, "magnetic_order": "antiferromagnetic"}, "notes_on_the_results": {"notes": ["The anisotropy is not settled, since the spins' response to spin–orbit coupling comes out unstable. An unstable response may be the method's fault, or the calculated collinear order may be no minimum."]}, "run_times": {"this_calculation": ["r²SCAN single point with force-theorem magnetic anisotropy, stopped by an error, 3 runs (24 atoms, 32 k-points, spin-polarised): 49 to 94 s each on 16 vCPUs (AMD EPYC), summing to 3.4 min."]}}